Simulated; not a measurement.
{"formula": "ScMgIn2", "space_group": "P4/mmm", "property": "optical response and colour of a metal", "method": {"name": "r²SCAN", "program": "dft", "known_error": "In our tests on 21 metals, its reflectance near 633 nm missed the measured one by 4 percentage points in the median, but by 19 to 28 in copper, TiN and AuAl₂, and in an earlier test by 38 in VN."}, "notes": ["The spectrum is that of independent particles, without local fields or spin–orbit coupling. The free electrons' damping isn't calculated, but taken as 0.1 eV. The transitions between bands are smeared by 0.1 eV, and their lifetimes, which would smooth peaks and dips, are left out.", "A reflectance is a flat surface's at normal incidence, and the colour is that of its mirror reflection in daylight. They and ε are means over polarisations. The film is free-standing and has that mean ε, and the sunlight is AM1.5G. The sphere is far smaller than the wavelength, and a value for a range is a mean over photon energy. The dip is the lowest clear local minimum from 390 to 750 nm, and its place is only rough.", "The lowest plasmon is taken as the first energy at which ε₁ rises through zero with an ε₂ under 2, or under 5 if that zero is sharp. The strongest peak of energy loss can lie far higher. Over 8 eV ε₁ often grazes zero, so the plasmon can be many eV wide, and another zero could have counted. Its energy hasn't been tested against measurement."], "values": {"unscreened_plasma_energy_of_free_electrons_eV": 4.99, "polarisation_of_plasmon_and_onset": "none, as they are those of the mean ε", "lowest_plasmon_eV": 12.48, "interband_onset_eV": null, "reflectance_percent": {"450 nm": 57, "550 nm": 63, "633 nm": 63, "650 nm": 62}, "permittivity_at_633_nm": {"ε1": -4.0, "ε2": 31}, "dip_in_reflectance": {"wavelength_nm": 400, "reflectance_percent": 49}, "interband_ε2": {"0.5 eV": 24, "0.75 eV": 21, "1 eV": 20, "1.25 eV": 20, "1.5 eV": 34, "2 eV": 29, "3 eV": 12, "5 eV": 7.8}, "plasmonic_quality_−ε1/ε2_at_633_nm": 0.13, "colour_CIELAB": {"L*": 83, "a*": -2, "b*": 5, "C*": 6}, "sunlight_absorbed_by_an_opaque_piece_percent": 40, "daylight_through_a_10_nm_film_percent": 17, "width_of_hyperbolic_range_eV": 0.0, "absorption_of_a_small_sphere_in_water_um2_per_um3": {"400 to 700 nm": 15, "700 to 1350 nm": 4.4}, "mean_interband_ε2_from_800_to_2500_nm": 23}, "structure": {"cell": {"a": 4.485, "c": 4.338}, "sites": [["Sc", "1a", 0, 0, 0], ["Mg", "1c", 0.5, 0.5, 0], ["In", "2e", 0, 0.5, 0.5]], "relaxed_in": "r²SCAN", "starting_structure": "a calculated one from the Alexandria database"}, "ground_state": {"method": "r²SCAN", "program": "dft", "energy_above_hull_meV_per_atom": 0, "magnetic_order": "none"}, "notes_on_the_results": {"notes": ["The mean ε₁ first rises through zero at 1.01 eV, but with an ε₂ of 22 that is too damped to count as a plasmon. The lowest zero that is sharp, or has little loss, is the plasmon at 12.48 eV.", "Up to 8 eV, the mean ε₂ of the transitions between bands has a local peak of 35 at 1.6 eV. It is already over 1 at 0.3 eV, the lowest energy that is looked at, so no onset is given. A clear window, in which it stays under 1 just above the plasmon, is looked for only where the plasmon lies under 5 eV.", "The absorption of a small sphere of it in water has no strong, clear peak between 0.5 and 5 eV, but rises to 54 μm² per μm³ by 5 eV. The sphere's plasmon needs ε₁ near −3.5 and a small ε₂.", "From 3.03 eV to 3.99 eV, ε₁ is negative for one polarisation and positive for another, and that is the widest of several such stretches. But to count as hyperbolic it has to be larger in size than ε₂ in both, and no such range is 0.05 eV wide. Within that stretch it comes nearest at 3.30 eV, where ε is −4.4 + 14i across c and 3.2 + 9.9i along c."]}, "run_times": {"this_property": ["r²SCAN single point with independent-particle optics (4 atoms, 686 k-points, 31 empty bands, k·p interpolation between the k-points): 2.8 min on 4 vCPUs (AMD EPYC)."]}}